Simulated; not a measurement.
{"molecule": "GeF3(NH2)", "what": "The cross section and rate for the ionisation of aminotrifluorogermane by electrons, with its polarisability, in the gas", "formula": "H2F3GeN", "ligands": {"NH2": "amido"}, "about": "Each species is calculated as one molecule in vacuum, in its lowest form found. Molecules are chosen to fill series, and some have never been made.", "series": ["The ions of MF3(NH2), in the gas", "The ions of Ge(NH2)X3, in the gas", "The ions of GeF3X, in the gas", "The ions of GeFₙ(NH2), in the gas", "The ions of GeF₄₋ₙ(NH2)ₙ, in the gas"], "method": {"structure": "The lowest form found of the neutral, a singlet, from starts that the learned potential OrbMol-v2 proposed. It was relaxed in ωB97X-D3(BJ), in PySCF.", "cross_section": "The binary-encounter-Bethe (BEB) model of Kim and Rudd (Phys. Rev. A 50, 3954), a formula with no fitted constant, on the binding and kinetic energies of Hartree–Fock orbitals from PySCF 2.15.1. Those are in def2-TZVP. The level with the largest share (99%) of the orbital that ωB97X-D3(BJ)'s ion lacks is moved to ωB97M-V's vertical ionisation energy, as is any that lies above that, and the others keep Hartree–Fock's energies, which are often too deep. The rates depend strongly on those levels, so they're rougher than the peak. It's the total over all the ions that a collision gives, but leaves out excitation followed by autoionisation. Orbitals of like energies are listed together. Atoms beyond Ne have that basis uncontracted, and SBKJC core potentials, after Huo and Kim (Chem. Phys. Lett. 319, 576). Ionisation from those cores is left out.", "on_G₀W₀'s_levels": "The same sum, on ωB97X-D3(BJ)'s orbitals in that basis, with their binding energies from PySCF's G₀W₀ (density-fitted, by analytic continuation), and with no level moved. Each estimates a band of the photoelectron spectrum, without spin–orbit coupling, though beyond about 20 eV a real band often breaks up into satellites. Levels that DFT puts deeper than 40 eV only keep DFT's energies, and are marked so. A level's make-up is Löwdin's, in the free atoms' orbitals.", "dipole_and_polarisability": "ωB97M-V without its VV10 term, in PySCF, with all electrons in x2c-TZVPPall and diffuse functions. The polarisability is the electronic part alone, from the dipole in small static fields."}, "checks_against_measurements": ["On 13 measured peak cross sections of main-group molecules (etchants, CO2 and halides of Si, Ga, Ge and Sn), BEB on Hartree–Fock's levels is off by a mean of 1.54 Å² (20.6%), and it misses the limits that were set beforehand (20% in values, 50% in their differences, and 85% of those with the right sign). Its mean signed error is -9.8%, and its largest is 3.71 Å². Its differences between related molecules are 38% off, and 10 of the 11 that are clearly not zero have the right sign. On those 13, BEB on G₀W₀'s levels is off by 22.7%, and misses the limits too. On 7 more (alcohols, oxides of nitrogen and C2H2), which are too few to judge, the two are off by 12.5% and 20.6%, or 16.1% and 19.5% with a rough value for SiMe4.", "The rates, and the cross sections away from the peak, aren't checked.", "On 240 measured photoelectron bands up to 20 eV, of 50 small closed-shell molecules with no metal (matched in order), G₀W₀ is off by a mean of 0.24 eV (1.6%) and at most 1.0 eV, which passes the limit of 3% that was set beforehand. On 58 measured first bands of closed shells, many with heavy atoms, G₀W₀ is off by a mean of 0.15 eV (1.3%) and at most 0.5 eV, which passes the limit of 3% that was set beforehand. Radicals' aren't checked.", "On 16 measured polarisabilities (of hydrides, halides, three metallocenes and OsO4), ωB97M-V is off by a mean of 0.31 Å³ (3.6%), which passes the limit of 6% that was set beforehand, as do its trends. It had no case like this one, so this counts as unchecked."], "vertical_ionisation_energy_eV": {"ωB97M-V": 11.74, "PBE0-D3(BJ)": 11.6, "r²SCAN-D4": 11.45, "B2GP-PLYP-D3(BJ)": 11.71, "CCSD(T)": 11.78}, "Hartree–Fock_orbitals_[binding_eV,kinetic_eV,electrons]": [[13.0, 43.3, 2, "moved to the ionisation energy"], [16.5, 58.6, 2], [17.5, 86.1, 6], [18.0, 81.3, 4], [18.8, 59.8, 2], [19.1, 70.5, 4], [19.7, 53.4, 2], [22.2, 57.9, 2], [32.3, 48.6, 2], [43.0, 103.1, 6], [424.5, 601.9, 2], [715.6, 1013.4, 6]], "BEB_cross_section_Å²": {"12 eV": 0.0189, "15 eV": 0.249, "20 eV": 0.95, "30 eV": 3.26, "50 eV": 5.79, "70 eV": 6.84, "100 eV": 7.28, "200 eV": 6.56, "500 eV": 4.26, "1000 eV": 2.69}, "its_peak": {"eV": 107, "Å²": 7.29}, "BEB_rate_coefficient_for_Maxwellian_electrons_m³_per_s": {"kT = 2 eV": {"value": 3.6e-17, "with_the_methods'_highest_and_lowest_ionisation_energies": [3.6e-17, 4.3e-17]}, "kT = 3 eV": {"value": 4.3e-16, "with_the_methods'_highest_and_lowest_ionisation_energies": [4.2e-16, 4.7e-16]}, "kT = 5 eV": {"value": 4.1e-15, "with_the_methods'_highest_and_lowest_ionisation_energies": [4.1e-15, 4.3e-15]}, "kT = 10 eV": {"value": 3.1e-14, "with_the_methods'_highest_and_lowest_ionisation_energies": [3.1e-14, 3.2e-14]}}, "on_G₀W₀'s_levels": {"G₀W₀_levels_[binding_eV,kinetic_eV,electrons,make-up]": [[11.9, 45.6, 2, "88% N 2p"], [15.2, 73.6, 2, "68% F 2p, 26% N 2p"], [15.4, 86.8, 6, "98% F 2p"], [15.9, 82.8, 4, "99% F 2p"], [17.2, 68.4, 6, "72% F 2p"], [18.4, 39.8, 2, "58% N 2p, 26% H 1s"], [20.3, 54.7, 2, "50% F 2p, 22% Ge 4s"], [28.4, 49.6, 2, "61% N 2s, 25% H 1s"], [36.9, 106.1, 4, "90% F 2s"], [37.7, 97.5, 2, "84% F 2s"], [393.1, 601.4, 2, "100% N 1s", "DFT's"], [673.8, 1012.9, 6, "100% F 1s", "DFT's"]], "BEB_cross_section_Å²": {"12 eV": 0.00511, "15 eV": 0.219, "20 eV": 1.46, "30 eV": 4.14, "50 eV": 6.94, "70 eV": 8.03, "100 eV": 8.43, "200 eV": 7.48, "500 eV": 4.81, "1000 eV": 3.03}, "its_peak": {"eV": 102, "Å²": 8.43}, "BEB_rate_coefficient_for_Maxwellian_electrons_m³_per_s": {"kT = 2 eV": 4.2e-17, "kT = 3 eV": 5.5e-16, "kT = 5 eV": 5.4e-15, "kT = 10 eV": 3.9e-14}, "agreement": "Its first level, at 11.92 eV, is 2% above ωB97M-V's vertical ionisation energy. Its peak is 16% above that on Hartree–Fock's levels, and its rate at kT = 3 eV is 29% above theirs."}, "in_ωB97M-V": {"dipole_moment_D": 3.35, "mean_polarisability_Å³": 5.41}, "atoms_in_ωB97X-D3(BJ)_Å": "Ge 0.000 0.000 0.000; F -0.591 -1.101 -1.166; F 0.181 1.539 -0.721; F -1.279 0.180 1.130; N 1.569 -0.562 0.637; H 2.058 0.076 1.247; H 1.593 -1.505 0.999", "run_times": ["ωB97X-D3(BJ) relaxations of a neutral species, with its vibrations, and its single points in four functionals and with spin–orbit coupling, and its ions at that structure, its Hartree–Fock orbitals and its dipole in small fields, in PySCF (7 atoms): 385 s on 4 vCPUs (AMD EPYC).", "ωB97X-D3(BJ) single points of a neutral and its cation, with the neutral's Hartree–Fock orbitals and G0W0 levels, in PySCF (7 atoms): 51 s on 4 vCPUs (Intel Xeon)."]}